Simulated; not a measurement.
{"formula": "CaYIn", "space_group": "P3m1", "property": "optical response and colour of a metal", "method": {"name": "r²SCAN", "program": "dft", "known_error": "In our tests on 21 metals, its reflectance near 633 nm missed the measured one by 4 percentage points in the median, but by 19 to 28 in copper, TiN and AuAl₂, and in an earlier test by 38 in VN."}, "notes": ["The spectrum is that of independent particles, without local fields or spin–orbit coupling. The free electrons' damping isn't calculated, but taken as 0.1 eV. The transitions between bands are smeared by 0.1 eV, and their lifetimes, which would smooth peaks and dips, are left out.", "A reflectance is a flat surface's at normal incidence, and the colour is that of its mirror reflection in daylight. They and ε are means over polarisations. The film is free-standing and has that mean ε, and the sunlight is AM1.5G. The sphere is far smaller than the wavelength, and a value for a range is a mean over photon energy. The dip is the lowest clear local minimum from 390 to 750 nm, and its place is only rough.", "The lowest plasmon is taken as the first energy at which ε₁ rises through zero with an ε₂ under 2, or under 5 if that zero is sharp. The strongest peak of energy loss can lie far higher. Over 8 eV ε₁ often grazes zero, so the plasmon can be many eV wide, and another zero could have counted. Its energy hasn't been tested against measurement."], "caution": "The crystal's structure or ground state is in some doubt; see the notes after the results.", "structure": {"cell": {"a": 5.368, "c": 7.094}, "sites": [["Ca", "1a", 0, 0, 0], ["Ca", "1b", "1/3", "2/3", 0.2374], ["Y", "1a", 0, 0, 0.4968], ["Y", "1c", "2/3", "1/3", 0.7538], ["In", "1b", "1/3", "2/3", 0.7357], ["In", "1c", "2/3", "1/3", 0.2647]], "relaxed_in": "r²SCAN", "starting_structure": "a calculated one from the Alexandria database"}, "values": {"unscreened_plasma_energy_of_free_electrons_eV": 1.64, "least_unscreened_plasma_energy_over_polarisations_eV": 1.58, "polarisation_of_plasmon_and_onset": "none, as they are those of the mean ε", "lowest_plasmon_eV": 11.63, "interband_onset_eV": null, "reflectance_percent": {"450 nm": 40, "550 nm": 45, "633 nm": 51, "650 nm": 52}, "permittivity_at_633_nm": {"ε1": -2.4, "ε2": 13}, "dip_in_reflectance": {"wavelength_nm": 410, "reflectance_percent": 38}, "interband_ε2": {"0.5 eV": 30, "0.75 eV": 39, "1 eV": 42, "1.25 eV": 25, "1.5 eV": 24, "2 eV": 13, "3 eV": 8.3, "5 eV": 5.0}, "plasmonic_quality_−ε1/ε2_at_633_nm": 0.18, "colour_CIELAB": {"L*": 74, "a*": 1, "b*": 5, "C*": 5}, "sunlight_absorbed_by_an_opaque_piece_percent": 47, "daylight_through_a_10_nm_film_percent": 35, "width_of_hyperbolic_range_eV": 0.0, "absorption_of_a_small_sphere_in_water_um2_per_um3": {"400 to 700 nm": 22, "700 to 1350 nm": 5.7}, "mean_interband_ε2_from_800_to_2500_nm": 33}, "ground_state": {"method": "r²SCAN", "program": "dft", "energy_above_hull_meV_per_atom": 36, "magnetic_order": "none"}, "notes_on_the_results": {"notes": ["The free electrons' plasma energy is 1.64 eV (1.7 across c and 1.6 along c). The mean ε₁ first rises through zero at 0.20 eV, but with an ε₂ of 36 that is too damped to count as a plasmon. The lowest zero that is sharp, or has little loss, is the plasmon at 11.63 eV.", "Up to 8 eV, the mean ε₂ of the transitions between bands has local peaks of 49 at 0.9 eV, 11 at 3.4 eV and 5.3 at 6.0 eV. It is already over 1 at 0.3 eV, the lowest energy that is looked at, so no onset is given. A clear window, in which it stays under 1 just above the plasmon, is looked for only where the plasmon lies under 5 eV.", "At 633 nm, depending on the polarisation, it reflects 50% across c and 53% along c, a contrast of 3 points.", "The absorption of a small sphere of it in water has no strong, clear peak between 0.5 and 5 eV, but rises to 104 μm² per μm³ by 5 eV. The sphere's plasmon needs ε₁ near −3.5 and a small ε₂.", "From 2.61 eV to 3.10 eV, ε₁ is negative for one polarisation and positive for another, and that is the widest of several such stretches. But to count as hyperbolic it has to be larger in size than ε₂ in both, and no such range is 0.05 eV wide. Within that stretch it comes nearest at 2.68 eV, where ε is −2.0 + 11i across c and 1.2 + 6.0i along c.", "The remaining notes are on the crystal's structure and ground state.", "The crystal lies 36 meV per atom above another structure of this formula, one from OQMD in space group P6_3/mmc."]}, "run_times": {"this_property": ["r²SCAN single point with independent-particle optics (6 atoms, 384 k-points, 104 bands, k·p interpolation between the k-points): 86 s on 4 vCPUs (AMD EPYC)."]}}